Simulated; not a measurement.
{"formula": "(CO2)(Cl2)", "space_group": "C2/m", "property": "spin–orbit splittings at the band edges", "method": {"name": "r²SCAN with spin–orbit coupling", "program": "dft", "known_error": "In our tests on 11 semiconductors with no atom heavier than tellurium, r²SCAN's split-off energies were typically 5% under the measured ones (in Carrier and Wei, arXiv:cond-mat/0403409), while its gaps are usually too narrow, and its spin splittings have had only one test against measurement (Sakano et al., arXiv:1205.3005)."}, "notes": ["The bands, and so the gap, were made self-consistent with spin–orbit coupling, with no atom moved.", "The crystal has an inversion, which with time reversal keeps every level twofold, so no band's spins are split.", "Coordinates of k are in the reciprocal axes of the conventional cell.", "The remaining notes are on the crystal's structure and ground state.", "In a crystal of molecules, the gap in r²SCAN+rVV10 was typically 35 to 45% narrower than by G₀W₀ in our tests."], "values": {"r²SCAN_gap_without_the_coupling_eV": 3.27, "r²SCAN_gap_with_the_coupling_eV": 3.25, "valence_top_at": "near k = (0.47, 0.01, 0.06)", "conduction_bottom_at": "zone-boundary point k = (0, 1, 0.5)", "valence_spin_splitting_meV": 0, "valence_spin_splitting_coefficient_α_eV_Å": 0, "conduction_spin_splitting_meV": 0, "conduction_spin_splitting_coefficient_α_eV_Å": 0}, "structure": {"cell": {"a": 4.776, "b": 5.78, "c": 7.424, "beta": 108.72}, "sites": [["C", "2a", 0, 0, 0], ["O", "4i", 0.1666, 0, 0.9155], ["Cl", "4i", 0.4272, 0, 0.6115]], "relaxed_in": "r²SCAN+rVV10", "starting_structure": "a calculated one from the Alexandria database"}, "ground_state": {"method": "r²SCAN+rVV10", "program": "dft", "energy_above_hull_meV_per_atom": 27, "magnetic_order": "none"}, "notes_on_the_results": {"notes": ["Without the coupling, neither edge is a threefold level that lies clear of the other bands, so no split-off energy is given."]}, "run_times": {"this_property": ["r²SCAN single point, 2 runs (5 atoms): 4 s (96 k-points) and 7 s (384 k-points) on 4 vCPUs (Intel Xeon).", "r²SCAN single point with band energies, 2 runs (5 atoms, 96 k-points): 5 s (bands at 44 k-points) and 7 s (bands at 165 k-points) on 4 vCPUs (Intel Xeon).", "r²SCAN+SOC single point with band energies (5 atoms, 96 k-points, with a search for the band edges over many further k-points): 4 s on 16 vCPUs (Intel Xeon).", "Together these used 2.6 vCPU-minutes."]}}